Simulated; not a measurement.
{"formula": "SrAgBiSe3", "space_group": "P2_1/m", "property": "effective masses", "method": {"name": "r²SCAN+rVV10 without spin–orbit coupling or phonons, as the bare bands' conductivity masses, averaged over each edge's carriers at 300 K", "program": "The DFT code and BoltzTraP2 26.3.1", "known_error": "Without spin–orbit coupling, masses in compounds of Tl, Pb, Bi, Po or At can be far off, and in our tests on two lead chalcogenides were about four times the measured ones or more."}, "notes": ["A carrier's mass is the harmonic mean over directions.", "The distance to the next band is the least at one k-point, among the states within 0.1 eV of the edge.", "Spin–orbit coupling on its heavy atoms can change the masses markedly.", "Values are capped at 50 mₑ. A heavier mass is only rough, and the interpolation's noise can make it far too light.", "Coordinates of k are in the reciprocal axes of the conventional cell.", "The remaining notes are on the crystal's structure and ground state.", "r²SCAN+rVV10 puts Cu's and Ag's filled d levels too high, so such a compound's gap is typically 0.6 to 1.1 eV too narrow, and can close.", "With spin–orbit coupling a gap in r²SCAN+rVV10 is usually too narrow, so it needn't be nearer the real one than the gap without."], "caution": "Some of these results are doubtful; see the notes after them.", "values": {"electron_mass_mₑ": 0.3, "electron_masses_by_direction_mₑ": {"along b": 0.14, "at 3° from a": 0.38, "at 3° from the normal to the ab plane": 7.8}, "electron_density_of_states_mass_mₑ": 0.7, "effective_density_of_conduction_states_at_300_K_per_cm3": 1.5e+19, "conduction_bottom_at": "zone-boundary point k = (0.5, 0, −0.5)", "distance_to_the_next_conduction_band_eV": 0.53, "hole_mass_mₑ": 1.1, "hole_masses_by_direction_mₑ": {"along b": 0.41, "along a": 4.9, "normal to the ab plane": "over 50"}, "hole_density_of_states_mass_mₑ": 3.1, "effective_density_of_valence_states_at_300_K_per_cm3": 1.4e+20, "valence_top_at": "zone-boundary point k = (0, 0, 0.5)", "distance_to_the_next_valence_band_eV": 0.25}, "structure": {"cell": {"a": 8.529, "b": 4.209, "c": 9.273, "beta": 103.56}, "sites": [["Ag", "2e", 0.0853, 0.25, 0.0844], ["Sr", "2e", 0.1922, 0.25, 0.746], ["Bi", "2e", 0.6749, 0.25, 0.6599], ["Se", "2e", 0.0954, 0.25, 0.3795], ["Se", "2e", 0.5682, 0.25, 0.34], ["Se", "2e", 0.7475, 0.25, 0.9915]], "relaxed_in": "r²SCAN+rVV10", "starting_structure": "a calculated one from the Alexandria database"}, "ground_state": {"method": "r²SCAN+rVV10", "program": "dft", "energy_above_hull_meV_per_atom": 31, "magnetic_order": "none"}, "notes_on_the_results": {"notes": ["Holes, whose edge lies at the zone-boundary point k = (0, 0, 0.5): 0.41 mₑ along b, 4.93 along a and 85 normal to the ab plane, with a harmonic mean of 1.13. Their density-of-states mass, with all bands and valleys, is 3.15 mₑ. At the edge's own wavevector, the next band lies 0.42 eV lower. Among the states within 0.1 eV of the edge, that vertical distance falls to about 0.25 eV.", "HSE06 puts the valence top at Γ, so the holes' masses may differ from these."]}, "run_times": {"this_property": ["r²SCAN+rVV10 single point with band energies, 6 runs (12 atoms, 30 k-points): from 12 s (bands at 52 k-points) to 33 s (bands at 256 k-points) on 16 vCPUs (AMD EPYC), summing to 2.2 min.", "r²SCAN+rVV10 single point with band energies (12 atoms, 30 k-points, bands at 1 k-point): 13 s on 4 vCPUs (AMD EPYC).", "BoltzTraP2, band interpolation and Boltzmann transport (12 atoms, 4 bands, 684 irreducible k-points): 24 s on 4 vCPUs (AMD EPYC).", "Together these used 38 vCPU-minutes."]}}